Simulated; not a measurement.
{"material": "amorphous Y₀.₆Nb₀.₄O₁.₁₆N₀.₅ on GaN", "family": "amorphous insulators on GaN and silicon carbide", "design": {"channel": "GaN", "host": "Y", "guest": "Nb", "share": 0.4, "nitrogen": 0.3}, "what": "one cell of amorphous Y₀.₆Nb₀.₄O₁.₁₆N₀.₅", "formula": "Nb16Y24N20O46", "method": "Quenched from the melt with the learned potential PET-MAD, which also gave the vibrations, and relaxed with its cell in r²SCAN (our DFT code). The gap with vibrations is from one snapshot, so its difference from the gap at rest is noisy. A gap is at Γ. It passes over one filled level for every 20 anions, and up to as many empty ones that are spread over fewer than ten atoms. The optical permittivity is from r²SCAN in VASP.", "check_against_measurements": {"summary": "Barriers for holes were compared with 18 photoemission values from three groups, mostly of simple oxides on GaN. A change of insulator within one group's values was 0.63 eV off, against 1.03 eV for predicting no change, but among the metal oxides alone it was hardly better than predicting no change. Barriers for electrons failed the same check (1.6 eV off, no better than no change), and oxynitrides, the interface's own dipole and the other properties are unchecked.", "properties": {"barrier for holes": {"bar": "missed, with an error in a change of 0.63 eV, where 0.5 was allowed and predicting no change gives 1.03", "least_change_taken_as_resolved": "0.65 eV"}}, "failed": {"barrier for electrons": "an error in a change of 1.63 eV, against a bar of 0.50 and 1.60 for predicting no change"}}, "known_limit": "Against 12 measured cases on GaN and SiC, ten of this method's conduction edges were within about 0.8 eV, as often high as low. MgO's was about 3 eV too low, and that of an oxide of Al and Ti 1.5 eV too high. So a change in the barrier for electrons between insulators was no better than predicting none.", "caveats": ["By our own rule, a cell is partly crystallised if its cations' strongest Bragg peak is over half a perfect crystal's. Glassy ones have 0.15 to 0.4 of it, and some lie between.", "The hybrid's gaps of these glasses can miss those of real films by about 2 eV either way. Silica's is 9.9 eV against a measured 8.9 (Afanas'ev and Stesmans, 2000), and MgO's barriers on GaN are 2.3 eV for holes and 0.1 for electrons, against a measured 1.2 and 2.8 (Supardan and colleagues, 2019)."], "quench_ps": 14.1, "partly_crystallised": false, "density_g_cm3": 5.106, "optical_permittivity_zz": 5.183, "gap_ev": {"r2scan": 2.691, "hse06": 3.511, "dielectric_dependent_pbe0": 3.823, "dielectric_dependent_pbe0_with_vibrations": 3.934}, "cations": {"Nb": {"anions_around": 5.25, "median_bond_angstrom": 1.98}, "Y": {"anions_around": 6.708, "median_bond_angstrom": 2.36}}, "largest_force_left_ev_angstrom": 0.033, "structure_from_learned_potential": {"lattice_angstrom": [[11.492, 0.0, 0.0], [0.0, 11.492, 0.0], [0.0, 0.0, 11.492]], "sites_fractional": [["O", 0.107, 0.7506, 0.5553], ["O", 0.2393, 0.9947, 0.2566], ["O", 0.6965, 0.6408, 0.32], ["O", 0.8936, 0.84, 0.0725], ["N", 0.1568, 0.6525, 0.7931], ["N", 0.1434, 0.4258, 0.1305], ["Y", 0.4347, 0.5309, 0.6368], ["Y", 0.5162, 0.0184, 0.1408], ["Y", 0.895, 0.015, 0.1839], ["O", 0.4168, 0.9068, 0.6034], ["Y", 0.952, 0.3406, 0.5829], ["O", 0.1503, 0.9653, 0.4908], ["N", 0.0282, 0.6191, 0.0412], ["Y", 0.4459, 0.2684, 0.9514], ["Y", 0.5027, 0.6878, 0.3185], ["O", 0.6513, 0.8841, 0.0254], ["Nb", 0.3065, 0.4784, 0.1915], ["Y", 0.493, 0.2993, 0.3342], ["N", 0.7727, 0.4363, 0.4739], ["O", 0.7829, 0.5652, 0.0782], ["Nb", 0.7591, 0.3146, 0.3469], ["Nb", 0.2007, 0.6812, 0.4294], ["Y", 0.7388, 0.7463, 0.1506], ["O", 0.6108, 0.6251, 0.9102], ["N", 0.9283, 0.3395, 0.0505], ["N", 0.6592, 0.3628, 0.2344], ["Nb", 0.1629, 0.5224, 0.6883], ["O", 0.3902, 0.8859, 0.0656], ["O", 0.5618, 0.6388, 0.5028], ["N", 0.0883, 0.7316, 0.2974], ["Nb", 0.6866, 0.9542, 0.3429], ["O", 0.3741, 0.1332, 0.8283], ["O", 0.2424, 0.3009, 0.9297], ["O", 0.5914, 0.4446, 0.7205], ["Y", 0.9714, 0.8537, 0.4345], ["N", 0.6073, 0.936, 0.7748], ["Nb", 0.4573, 0.0315, 0.7198], ["N", 0.1087, 0.1992, 0.1448], ["O", 0.4419, 0.6974, 0.7296], ["Nb", 0.0745, 0.5844, 0.2128], ["N", 0.5954, 0.1184, 0.9749], ["O", 0.3493, 0.114, 0.6061], ["O", 0.3131, 0.3188, 0.2647], ["Y", 0.7361, 0.2372, 0.0762], ["Y", 0.9959, 0.9971, 0.7547], ["Nb", 0.7371, 0.6012, 0.4742], ["Nb", 0.0216, 0.3225, 0.2214], ["N", 0.2048, 0.5308, 0.3289], ["O", 0.9625, 0.8186, 0.8282], ["N", 0.1351, 0.878, 0.0282], ["Y", 0.2406, 0.3727, 0.4544], ["O", 0.9535, 0.4882, 0.2606], ["Y", 0.2188, 0.5222, 0.9439], ["Y", 0.6285, 0.3046, 0.6003], ["O", 0.8203, 0.0521, 0.8032], ["O", 0.3849, 0.9011, 0.8332], ["O", 0.8702, 0.2391, 0.243], ["O", 0.3905, 0.4488, 0.0439], ["N", 0.6962, 0.076, 0.2323], ["O", 0.5507, 0.6886, 0.1274], ["O", 0.8765, 0.6829, 0.4827], ["O", 0.1538, 0.3439, 0.6236], ["Y", 0.2498, 0.8197, 0.1823], ["Nb", 0.0868, 0.2787, 0.9741], ["O", 0.4578, 0.5005, 0.2661], ["O", 0.6146, 0.3561, 0.9822], ["O", 0.0616, 0.4251, 0.8867], ["O", 0.0347, 0.1483, 0.6184], ["Y", 0.7493, 0.0458, 0.6339], ["O", 0.07, 0.1548, 0.8713], ["Nb", 0.6947, 0.5576, 0.7888], ["Y", 0.267, 0.8032, 0.7073], ["N", 0.3573, 0.1381, 0.0786], ["Y", 0.5783, 0.7953, 0.6325], ["O", 0.9999, 0.5177, 0.6362], ["O", 0.4406, 0.3688, 0.5042], ["O", 0.6534, 0.9365, 0.51], ["O", 0.826, 0.0777, 0.0215], ["Y", 0.3365, 1.0, 0.444], ["O", 0.185, 0.9777, 0.763], ["N", 0.7306, 0.6586, 0.6626], ["Nb", 0.0155, 0.7832, 0.9808], ["N", 0.957, 0.0485, 0.3736], ["Y", 0.2712, 0.9981, 0.9459], ["O", 0.2253, 0.1722, 0.405], ["O", 0.2609, 0.6302, 0.1211], ["O", 0.5552, 0.8755, 0.2803], ["O", 0.8013, 0.234, 0.6164], ["O", 0.4325, 0.1154, 0.3049], ["Y", 0.5882, 0.5046, 0.0921], ["Nb", 0.077, 0.1075, 0.46], ["Y", 0.5066, 0.7881, 0.9392], ["Nb", 0.2709, 0.1503, 0.2133], ["O", 0.5755, 0.1417, 0.675], ["Nb", 0.7001, 0.0092, 0.9186], ["N", 0.8462, 0.5207, 0.8395], ["O", 0.3035, 0.4624, 0.7715], ["O", 0.0369, 0.3055, 0.3974], ["N", 0.2582, 0.564, 0.5568], ["O", 0.6469, 0.2261, 0.4262], ["Y", 0.2158, 0.1882, 0.7229], ["Nb", 0.9087, 0.4987, 0.9903], ["O", 0.9047, 0.9069, 0.6093], ["Y", 0.9361, 0.699, 0.6744], ["N", 0.8147, 0.866, 0.2971], ["N", 0.3257, 0.7728, 0.3784]]}, "structure_after_r2scan": {"lattice_angstrom": [[11.471, -0.049, 0.105], [-0.049, 11.446, -0.083], [0.105, -0.083, 11.487]], "sites_fractional": [["O", 0.1015, 0.7512, 0.554], ["O", 0.2352, 0.9948, 0.2575], ["O", 0.6939, 0.6362, 0.3161], ["O", 0.8949, 0.8374, 0.07], ["N", 0.1567, 0.6555, 0.7963], ["N", 0.1489, 0.4216, 0.1264], ["Y", 0.4344, 0.532, 0.6385], ["Y", 0.5169, 0.0194, 0.1415], ["Y", 0.897, 0.0177, 0.1823], ["O", 0.4193, 0.9046, 0.6022], ["Y", 0.9489, 0.3443, 0.5805], ["O", 0.146, 0.967, 0.4903], ["N", 0.0328, 0.6185, 0.0394], ["Y", 0.4502, 0.2693, 0.9516], ["Y", 0.5001, 0.6856, 0.3193], ["O", 0.6509, 0.8855, 0.026], ["Nb", 0.3043, 0.4747, 0.1889], ["Y", 0.4879, 0.3, 0.3365], ["N", 0.7674, 0.4279, 0.4642], ["O", 0.7863, 0.5658, 0.0793], ["Nb", 0.7509, 0.2921, 0.3466], ["Nb", 0.2007, 0.6849, 0.4287], ["Y", 0.7353, 0.7488, 0.1486], ["O", 0.6176, 0.6296, 0.913], ["N", 0.931, 0.3396, 0.0516], ["N", 0.6595, 0.3517, 0.2365], ["Nb", 0.1605, 0.5272, 0.6891], ["O", 0.3913, 0.8894, 0.0627], ["O", 0.5603, 0.6361, 0.502], ["N", 0.0878, 0.7342, 0.2975], ["Nb", 0.6872, 0.9576, 0.3439], ["O", 0.3744, 0.1366, 0.8284], ["O", 0.2463, 0.3038, 0.9257], ["O", 0.5831, 0.4391, 0.7283], ["Y", 0.9687, 0.8546, 0.4339], ["N", 0.6093, 0.9306, 0.7785], ["Nb", 0.4564, 0.0297, 0.7205], ["N", 0.1083, 0.1968, 0.145], ["O", 0.4448, 0.7002, 0.7361], ["Nb", 0.0804, 0.5904, 0.2091], ["N", 0.596, 0.1187, 0.9755], ["O", 0.352, 0.1132, 0.6087], ["O", 0.3091, 0.3192, 0.2679], ["Y", 0.7419, 0.237, 0.0723], ["Y", 0.9971, 0.9976, 0.7583], ["Nb", 0.7347, 0.5941, 0.4687], ["Nb", 0.0197, 0.3243, 0.2223], ["N", 0.2079, 0.5355, 0.3282], ["O", 0.9628, 0.819, 0.8275], ["N", 0.1375, 0.8767, 0.0255], ["Y", 0.2389, 0.3769, 0.4554], ["O", 0.9617, 0.4893, 0.259], ["Y", 0.2242, 0.5226, 0.9428], ["Y", 0.6213, 0.301, 0.6024], ["O", 0.8203, 0.0594, 0.8018], ["O", 0.3848, 0.9055, 0.8316], ["O", 0.8744, 0.2346, 0.2387], ["O", 0.3943, 0.4515, 0.0421], ["N", 0.7006, 0.0837, 0.238], ["O", 0.5477, 0.6875, 0.1295], ["O", 0.8714, 0.6816, 0.4787], ["O", 0.151, 0.3466, 0.6235], ["Y", 0.2519, 0.8218, 0.1788], ["Nb", 0.0909, 0.2808, 0.9771], ["O", 0.4583, 0.4965, 0.2654], ["O", 0.6202, 0.3574, 0.9841], ["O", 0.0646, 0.4248, 0.8866], ["O", 0.0311, 0.1501, 0.6224], ["Y", 0.7556, 0.0471, 0.6318], ["O", 0.0761, 0.1531, 0.8749], ["Nb", 0.6932, 0.552, 0.7914], ["Y", 0.2681, 0.805, 0.7065], ["N", 0.3595, 0.1413, 0.0815], ["Y", 0.5831, 0.7936, 0.6317], ["O", 0.9994, 0.5213, 0.6331], ["O", 0.4355, 0.3712, 0.5084], ["O", 0.6578, 0.9348, 0.5109], ["O", 0.8283, 0.0742, 0.0199], ["Y", 0.3349, 0.0008, 0.4445], ["O", 0.1866, 0.9785, 0.7609], ["N", 0.7285, 0.6492, 0.6626], ["Nb", 0.018, 0.7814, 0.978], ["N", 0.9527, 0.0517, 0.379], ["Y", 0.2702, 0.0034, 0.9464], ["O", 0.2262, 0.1733, 0.4095], ["O", 0.2601, 0.6314, 0.1206], ["O", 0.5589, 0.8757, 0.2793], ["O", 0.7974, 0.2348, 0.6065], ["O", 0.43, 0.1138, 0.3048], ["Y", 0.5915, 0.5031, 0.0995], ["Nb", 0.0742, 0.1099, 0.463], ["Y", 0.5073, 0.7894, 0.9329], ["Nb", 0.2672, 0.1505, 0.2149], ["O", 0.5791, 0.1371, 0.6808], ["Nb", 0.6991, 0.0085, 0.916], ["N", 0.8444, 0.512, 0.8404], ["O", 0.3012, 0.4637, 0.7671], ["O", 0.038, 0.3054, 0.3971], ["N", 0.2581, 0.5721, 0.5585], ["O", 0.6297, 0.2165, 0.4318], ["Y", 0.217, 0.1939, 0.7249], ["Nb", 0.9118, 0.4973, 0.9893], ["O", 0.9028, 0.9042, 0.6128], ["Y", 0.9312, 0.7013, 0.6717], ["N", 0.8139, 0.8693, 0.2943], ["N", 0.3248, 0.7787, 0.3781]]}, "run_times": ["r²SCAN and HSE06 on the channel's crystal in our DFT code (4 atoms): 11 s on 16 vCPUs (Intel Xeon).", "melt, quench and vibrations of the glass with PET-MAD, 6 runs (106 atoms): 1,191 to 1,724 s each on 4 vCPUs (Intel Xeon).", "r²SCAN relaxation of the glass in our DFT code, 6 runs (106 atoms): 295 to 851 s each on 16 vCPUs (AMD EPYC, Intel Xeon).", "levels of the glass in our DFT code, once with HSE06 and twice with dielectric-dependent PBE0, 6 runs (106 atoms): 258 to 482 s each on 16 vCPUs (AMD EPYC, Intel Xeon).", "melt and quench of the insulator on the channel with PET-MAD, 10 runs (282 atoms): 883 to 2,421 s each on 16 vCPUs (AMD EPYC, Intel Xeon).", "r²SCAN relaxation of the stack in our DFT code, 10 runs (372 atoms): 315 to 1,817 s each on 16 vCPUs (AMD EPYC, Intel Xeon)."]}